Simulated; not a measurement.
{"formula": "Y2(CN2)3", "space_group": "R-3c", "property": "Seebeck coefficient against doping and temperature", "of": {"carriers": "holes"}, "method": {"name": "Boltzmann equation at a constant relaxation time, on HSE06's bands with spin–orbit coupling, as our own script fitted them to its levels and r²SCAN's", "program": "The DFT code and BoltzTraP2 26.3.1", "known_error": "In our only tests with gaps over 1 eV in r²SCAN, on three oxides and TiCoSb, whose gaps reach 2.2 eV, it fell short of all 14 measured coefficients, typically by a third. Our checks add no k-points between the lines that a note describes, so a value can occasionally be off by several times what they show, above all where many bands cross near an edge, as in a supercell."}, "notes": ["Each mass is that of one parabolic band with as many holes and the same conductivity or Seebeck coefficient.", "The values without an axis are for grains of all orientations side by side.", "While one sign of carrier conducts, the coefficient depends on how the relaxation time changes with energy, and not on its length. The second set of values has scattering in proportion to the density of states, which in doped crystals missed measurements by more, nearly always falling short, and sometimes had the wrong sign.", "Doping only moves the Fermi level in the static crystal's bands, which is crude at 10²¹ per cm³. Phonon drag and polarons are left out, and whether the crystal can be so doped or so heated isn't calculated.", "The remaining notes are on the crystal's structure and ground state.", "The gap in r²SCAN is typically 20 to 30% too narrow, by our tests."], "caution": "Some of these results are doubtful; see the notes after them.", "structure": {"cell": {"a": 6.451, "c": 29.738}, "sites": [["Y", "12c", 0, 0, 0.1635], ["C", "18e", 0.2926, 0, 0.25], ["N", "36f", 0.0065, 0.4143, 0.9553]], "relaxed_in": "r²SCAN", "starting_structure": "a calculated one from the Materials Project"}, "values": {"net_doping_per_cm3": [1e+18, 1e+19, 1e+20, 1e+21], "seebeck_coefficient_microvolt_per_K": {"300 K": [773, 575, 376, 181], "600 K": [826, 628, 429, 230], "900 K": [852, 654, 455, 256]}, "seebeck_coefficient_with_scattering_by_density_of_states_microvolt_per_K": {"300 K": [752, 553, 356, 162], "600 K": [814, 615, 417, 219], "900 K": [846, 647, 449, 251]}, "seebeck_coefficient_by_axis_microvolt_per_K": {"a": {"300 K": [766, 568, 370, 172], "600 K": [815, 616, 418, 219], "900 K": [844, 645, 447, 248]}, "c": {"300 K": [781, 582, 384, 190], "600 K": [837, 638, 440, 241], "900 K": [860, 662, 463, 263]}}, "conductivity_over_relaxation_time_1e18_per_ohm_m_s": {"300 K": [0.01, 0.1, 1.0, 9.4], "600 K": [0.0077, 0.077, 0.77, 7.3], "900 K": [0.0062, 0.062, 0.61, 5.9]}, "conductivity_over_relaxation_time_by_axis_1e18_per_ohm_m_s": {"a": {"300 K": [0.008, 0.08, 0.79, 7.4], "600 K": [0.0057, 0.057, 0.56, 5.3], "900 K": [0.0043, 0.043, 0.43, 4.1]}, "c": {"300 K": [0.014, 0.14, 1.4, 14], "600 K": [0.012, 0.12, 1.2, 11], "900 K": [0.0098, 0.098, 0.98, 9.5]}}, "fermi_level_below_the_valence_band_top_eV": {"300 K": [-0.18, -0.12, -0.06, 0.01], "600 K": [-0.4, -0.28, -0.16, -0.04], "900 K": [-0.64, -0.46, -0.29, -0.1]}, "conductivity_mass_in_electron_masses": {"300 K": [2.8, 2.8, 2.8, 3.0], "600 K": [3.6, 3.6, 3.7, 3.8], "900 K": [4.6, 4.6, 4.6, 4.8]}, "seebeck_mass_in_electron_masses": {"300 K": [8.7, 8.7, 8.7, 8.1], "600 K": [6.6, 6.6, 6.5, 6.2], "900 K": [5.4, 5.4, 5.3, 5.1]}, "highest_power_factor_over_relaxation_time_1e10_W_per_m_K2_s": {"300 K": 31, "600 K": 39, "900 K": 39}, "doping_at_that_power_factor_per_cm3": {"300 K": 1e+21, "600 K": 1e+21, "900 K": 1e+21}, "seebeck_coefficient_at_that_power_factor_microvolt_per_K": {"300 K": 181, "600 K": 230, "900 K": 256}, "gap_of_these_bands_eV": 5.22}, "ground_state": {"method": "r²SCAN", "program": "dft", "energy_above_hull_meV_per_atom": 7, "magnetic_order": "none"}, "notes_on_the_results": {"notes": ["The bands are r²SCAN's, corrected by a fit to HSE06's own levels at 34 k-points. Near the edges the fit misses a point that is left out of it by about 2 meV, on average.", "The bands have a gap of 5.22 eV, against a gap of 4.41 eV in r²SCAN with spin–orbit coupling.", "Within 0.3 eV of their top, the valence bands have maxima at the zone-boundary point k = (0, 0.5, 1) (one valley), at a point near k = (0.25, 0.32, 1.31) (2 valleys, 0.04 eV lower), at the zone-boundary point k = (0, 0.5, 1) (3 valleys, 0.11 eV lower), at the zone-boundary point k = (0, 0, 1.5) (one valley, shared by 2 bands, 0.19 eV lower) and further off at other points. Here k is in the reciprocal axes of the conventional cell. Valleys with a barrier of under 15 meV between them count as one. Where two bands cross, the interpolation can make the crossing look like a valley.", "The sums count the calculated bands' states within 1.2 eV of the band edges, with BoltzTraP2's limit on the Fermi function's argument (fd._FD_XMAX) set to 60. For the second set, our script finds the mean squared velocity at each energy in bins of 0.005 meV, on up to eight randomly shifted k-meshes.", "BoltzTraP2 interpolated the bands from 443 k-points that symmetry leaves distinct, and misses further points near the edges by about 1 meV. The crystal's lattice planes lie up to 9.9 Å apart, so each k-point near a band edge was put on a line of 12 across the zone, at right angles to those planes. As a check, the sums were repeated with lines of half as many, and with a Fourier series that is smoother from one line to the next, each time with other random shifts. That changes the given tables of Seebeck coefficients and conductivities by 2% or less, with a coefficient's size taken as at least 86 μV/K and at most 500.", "The highest power factor is sought among the dopings of 10¹⁷ to 10²¹ per cm³ that give the coefficient the carriers' own sign, and leave the Fermi level within 0.5 eV of the gap. At 300, 600 and 900 K it is still rising at one of those limits.", "The remaining notes are on the crystal's structure and ground state.", "The crystal lies 7 meV per atom above another structure of this formula, one built by analogy with a form of Tm₂C₃N₆, in space group C2/m."]}, "run_times": {"this_property": ["r²SCAN+SOC single point with band energies, 7 runs (22 atoms, 36 k-points): from 8 s (bands at 4 k-points) to 51 s (bands at 104 k-points) on 16 vCPUs (AMD EPYC), summing to 2.8 min.", "Gaussian-process model of a hybrid's correction to the bands, 3 runs: 2 s each on 4 vCPUs (AMD EPYC), summing to 6 s.", "HSE06+SOC single point with band energies, 2 runs (22 atoms, 16 k-points, light settings): 2.0 min (bands at 12 k-points) and 2.9 min (bands at 18 k-points) on 32 vCPUs (AMD EPYC).", "r²SCAN+SOC single point with band energies, 3 runs (22 atoms, 36 k-points): from 42 s (bands at 80 k-points) to 48 s (bands at 81 k-points) on 16 vCPUs (Intel Xeon), summing to 2.2 min.", "BoltzTraP2, band interpolation and Boltzmann transport, 3 runs (22 atoms, 20 bands): from 25 s (392 irreducible k-points) to 33 s (443 irreducible k-points) on 4 vCPUs (Intel Xeon), summing to 83 s.", "BoltzTraP2, band interpolation and search for valleys (22 atoms, 20 bands, 208 irreducible k-points): 2 s on 4 vCPUs (Intel Xeon).", "Together these used 4.1 vCPU-hours."]}}